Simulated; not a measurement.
{"formula": "MgTiZn", "space_group": "P4/nmm", "property": "magnetic ground state among collinear orders", "method": {"name": "r²SCAN", "program": "dft", "known_error": "On metals with no moment on V to Ni or in an f shell in our tests, it told rightly whether a magnet has a net moment or is an antiferromagnet in 4 of 7, gave moments to 7 of 18 that have no magnetic order, and made weak magnets' moments several times too large. Its competing phases and elements may have used any of our builds. Put on one zero, their energies agreed within 0.13 meV per atom in nine of ten, but about one magnetic run in fifty ended in another state."}, "notes": ["The moments are spins alone, and a site's is that within a sphere whose radius is about 0.4 of its atom's shortest bond."], "caution": "Some of these results are doubtful; see the notes after them.", "structure": {"origin_choice": 2, "cell": {"a": 3.219, "c": 10.25}, "sites": [["Mg", "2c", 0.25, 0.25, 0.1095], ["Ti", "2c", 0.25, 0.25, 0.4225], ["Zn", "2c", 0.25, 0.25, 0.7229]], "relaxed_in": "r²SCAN", "starting_structure": "a calculated one from the Alexandria database"}, "values": {"magnetic_order": "antiferromagnetic", "kind_of_order_is_decided_in_this_method": true, "net_moment_μB_per_formula_unit": 0.0, "site_moments_μB": {"Ti": [0.63, -0.63]}, "list_of_orders": [{"order": "the ground state's order (spins opposed in half of the Ti–Ti pairs at 2.80 Å)", "energy_meV_per_magnetic_atom": -1.9}, {"order": "no moments", "energy_meV_per_magnetic_atom": 0}]}, "ground_state": {"method": "r²SCAN", "program": "dft", "energy_above_hull_meV_per_atom": 61}, "notes_on_the_results": {"notes": ["By their coarse meshes of k-points, the list's energies can be several meV off.", "Spins are opposed in half of the Ti–Ti pairs at 2.78 Å and in all at 3.22 Å. The spins form alternating (110) layers, 2.3 Å apart. Only some starts reach its moments, and DFT often gives such a metal moments that the real one lacks, so this one's may not be real.", "This is the lowest state found from nine collinear starts. The list's distances and energies, per Ti, are from rougher runs with fewer k-points, on the structure relaxed from parallel spins. With the two compared states relaxed and with the full k-points, this state lies 7.6 meV per Ti below the state without moments.", "In its magnetic order, a distortion strains the crystal by up to 0.7%, which is averaged out in the structure that is given."]}}